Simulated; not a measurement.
{"formula": "BaSr2Cr2O8", "space_group": "C2", "property": "relaxed structure and formation energy", "method": {"name": "r²SCAN+U (U = 1 eV on Cr)", "program": "dft", "known_error": "On oxides and halides with a U in our tests, it missed measured formation enthalpies by 0.03 eV per atom and volumes by 1% on average. Its competing phases and elements may have used any of our builds. Put on one zero, their energies agreed within 0.13 meV per atom in nine of ten, but about one magnetic run in fifty ended in another state."}, "notes": ["The hull is built from a list of measured and predicted phases of these elements, in the same method. Most of those were relaxed by a learned potential and then loosely by DFT, which in a few left the potential's cell as it was.", "The energies of the metals with a U, and of O₂, F₂ and Cl₂, each have a shift that is fitted to measured formation enthalpies.", "A label such as O1 counts that element's sites, in the structure's order.", "The formation energy is relative to bcc Ba, fcc Sr (ferromagnetic in r²SCAN, unlike the real metal; the moments lower that metal by about 8 meV per Sr atom), Cr's fitted energy and O₂'s fitted energy.", "Our list of phases has no other structure of this formula, so none was compared.", "r²SCAN+U can choose the wrong magnetic order, or give one to a crystal that really has none.", "With a U, an order of the d orbitals can distort a crystal far more than it really does."], "caution": "Some of these results are doubtful; see the notes after them.", "structure": {"cell": {"a": 9.695, "b": 5.607, "c": 7.567, "beta": 115.17}, "sites": [["Ba", "2a", 0, 0, 0], ["Sr", "4c", 0.2042, 0.0135, 0.6134], ["Cr", "4c", 0.0916, 0.511, 0.7741], ["O", "4c", 0.0181, 0.2647, 0.3136], ["O", "4c", 0.0205, 0.7559, 0.3153], ["O", "4c", 0.1734, 0.5322, 0.0204], ["O", "4c", 0.2258, 0.5072, 0.6852]], "relaxed_in": "r²SCAN+U (U = 1 eV on Cr)", "before_relaxation": {"source": "a calculated one, made by putting other elements into a structure from the Materials Project or the Crystallography Open Database and relaxing it with the learned potential PET-OMat", "space_group": "R-3m", "cell": {"a": 5.686, "c": 20.791}, "sites": [["Ba", "3a", 0, 0, 0], ["Sr", "6c", 0, 0, 0.2046], ["Cr", "6c", 0, 0, 0.4085], ["O", "6c", 0, 0, 0.3262], ["O", "18h", 0.1636, 0.8364, 0.5619]]}}, "values": {"formation_energy_eV_per_atom": -2.673, "energy_above_hull_meV_per_atom": 1, "band_gap_eV": 0.5, "gap_is_direct": false, "least_direct_gap_eV": 0.56, "density_g_per_cm3": 4.86, "volume_Å3_per_atom": 14.32, "magnetic_order": "ferromagnetic", "kind_of_order_is_decided_in_this_method": false, "net_moment_μB_per_formula_unit": 2.0, "dimensions_of_bonding": 3, "is_polar": true, "nearest_neighbours_Å": {"Cr–O": 1.69, "Sr–O": 2.51, "Ba–O": 2.68}, "neighbours": {"Ba": "12 O (6 at 2.68 to 2.74 and 6 at 3.08 to 3.40 Å)", "Sr": "10 O at 2.51 to 2.88 Å", "Cr": "4 O (1 at 1.69 and 3 at 1.70 Å) [CrO₄ tetrahedron, angles 107 to 114°]", "O1, O2 and O4": "1 Cr at 1.70 Å, 3 Sr at 2.62 to 2.88 Å and 1 Ba at 2.68 to 2.74 Å", "O3": "1 Cr at 1.69 Å, 1 Sr at 2.51 Å and 3 Ba (1 at 3.08, 1 at 3.24 and 1 at 3.40 Å)"}, "shortest_distances_of_other_pairs_Å": {"Sr–Cr": 3.4, "Ba–Cr": 3.54, "Sr–Sr": 3.58, "Cr–Cr": 3.75}, "lowest_mixture_of_other_formulas": [{"formula": "Sr3Cr2O8", "space_group": "C2", "share_of_atoms": 0.667, "formation_energy_eV_per_atom": -2.668, "structure_is_from": "the Materials Project"}, {"formula": "Ba3Cr2O8", "space_group": "C2", "share_of_atoms": 0.333, "formation_energy_eV_per_atom": -2.686, "structure_is_from": "the Materials Project"}], "energy_above_that_mixture_meV_per_atom": 1}, "notes_on_the_results": {"notes": ["A learned potential took the relaxation's first steps, and DFT finished it. Its relaxation looked for no distortion of lower symmetry, except any that an order of spins or orbitals brings. A separate calculation of its harmonic phonons, in the same method, gave an imaginary mode. That may mean that the crystal would distort at 0 K, but in a metal or a magnet it can also be only an error of that calculation. These values are for the structure as given.", "The crystal's relaxation began in space group R-3m with 13 atoms in the primitive cell, and didn't keep that symmetry.", "Through its 12 O, Ba shares faces with 8 Sr, and edges with 6 Ba and 6 Cr. Through its 10 O, Sr shares faces with 4 Ba and 3 Sr, edges with 3 Cr, and corners with 6 Sr and 4 Cr. Through its 4 O, Cr shares edges with 3 Ba and 3 Sr, and corners with 4 Sr.", "The magnetic order is undecided, since the lowest states are too close to rank with confidence.", "The gap depends on the order: in r²SCAN+U and on the same k-points, another state, with opposed spins and no net moment, has a gap that is 0.12 eV wider.", "Occupations of the d shells' natural orbitals, out of 1 for each spin, with U = 1 eV on Cr: Cr, majority 0.96, 0.44, 0.43, 0.41, 0.38 and minority 0.39, 0.38, 0.36, 0.33, 0.27.", "The electrons with a U may settle in several states, and this is the lowest that a search found in this cell. The orbitals with a U have less symmetry than the starting structure, and the atoms were free to follow.", "The band gap is indirect, from the zone-boundary point k = (0.5, 0.5, 0) to a point near k = (0.4, 0.26, 0.33). Both edges of the gap belong to the majority spin. The least direct gap within one spin lies at a point near k = (0.49, 0.4, 0.3). Here k is in the reciprocal axes of the conventional cell.", "In our tests on oxides of tetravalent or pentavalent Cr, so narrow a gap in r²SCAN with a U was typically a quarter of HSE06's. So it may be several times too narrow, though the only one that we could set against measurement was too wide."]}, "run_times": {"relaxation_and_ground_state": ["The learned potential PET-OMat, first guess at the structure, which DFT may not use (13 atoms): 9 s on 4 vCPUs (AMD EPYC).", "r²SCAN+U single point, 13 runs (13 atoms): from 7 s (4×4×4 k-mesh, spin-polarised) to 38 s (100 k-points, spin-polarised, light settings) on 4 vCPUs (AMD EPYC), summing to 5.0 min.", "r²SCAN+U single point, 18 runs (spin-polarised): from 13 s (13 atoms, 120 k-points, light settings) to 85 s (52 atoms, 60 k-points) on 16 vCPUs (AMD EPYC), summing to 8.3 min.", "r²SCAN+U search for the lowest filling of the orbitals, 3 runs (13 atoms, spin-polarised, light settings): from 9 s (15 k-points) to 2.5 min (16 k-points) on 4 vCPUs (AMD EPYC), summing to 4.2 min.", "r²SCAN+U relaxation, 2 runs (13 atoms, 108 k-points, spin-polarised): 23 s (5 steps) and 31 s (7 steps) on 16 vCPUs (AMD EPYC).", "r²SCAN+U single point with band energies, 2 runs (13 atoms, 240 k-points, spin-polarised): 34 s (bands at 60 k-points) and 41 s (bands at 188 k-points) on 16 vCPUs (AMD EPYC).", "Together these used 3.4 vCPU-hours."]}}